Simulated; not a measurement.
{"formula": "Cd2P6O17", "space_group": "P2_1/c", "property": "refractive index and optical absorption", "method": {"name": "r²SCAN by independent particles, moved to HSE06's gap, without excitons, local fields, phonons or spin–orbit coupling", "program": "dft", "known_error": "In our tests on 54 crystals with direct gaps over 1.2 eV, it missed the refractive index measured below the gap by 3% on average, while Abbe numbers were about a quarter too high, and absorption near the edge was often only half the measured."}, "notes": ["The onsets share the error of HSE06's gap. In our tests on 19 crystals other than halides to which it gave over 6 eV, HSE06 missed the measured gap, mostly an edge of absorption, by 0.65 eV on average, and was usually too narrow.", "The remaining notes are on the crystal's structure and ground state.", "The gap in r²SCAN is typically 20 to 30% too narrow, by our tests."], "structure": {"cell": {"a": 5.518, "b": 18.145, "c": 7.64, "beta": 111.66}, "sites": [["Cd", "4e", 0.4042, 0.0722, 0.6421], ["P", "4e", 0.0064, 0.0299, 0.1948], ["P", "4e", 0.2123, 0.6773, 0.0269], ["P", "4e", 0.2354, 0.6689, 0.4216], ["O", "2a", 0, 0, 0], ["O", "4e", 0.0115, 0.1178, 0.1578], ["O", "4e", 0.0136, 0.1275, 0.5345], ["O", "4e", 0.1019, 0.7402, 0.4605], ["O", "4e", 0.2392, 0.5117, 0.279], ["O", "4e", 0.2654, 0.0113, 0.3423], ["O", "4e", 0.3228, 0.6875, 0.2538], ["O", "4e", 0.442, 0.6651, 0.9751], ["O", "4e", 0.4503, 0.6396, 0.5841]], "relaxed_in": "r²SCAN", "starting_structure": "a measured one from the Crystallography Open Database"}, "values": {"refractive_index_at_long_wavelengths": 1.56, "electronic_permittivity": 2.43, "refractive_index_at_589_nm": 1.57, "refractive_index_at_589_nm_by_polarisation": {"along b": 1.56, "at 10° from c": 1.56, "nearly perpendicular to the bc plane": 1.58}, "birefringence_at_long_wavelengths": 0.022, "birefringence_at_589_nm": 0.022, "abbe_number": 77, "onset_of_direct_absorption_at_1_per_μm_eV": 7.12, "onset_above_band_gap_eV": 0.67, "onset_of_direct_absorption_at_10_per_μm_eV": 8.09, "direct_absorption_at_589_nm_per_μm": 0, "efficiency_of_an_ideal_solar_cell_0.5_μm_thick_by_direct_absorption_percent": 0.0}, "ground_state": {"method": "r²SCAN", "program": "dft", "energy_above_hull_meV_per_atom": 2, "magnetic_order": "none"}, "notes_on_the_results": {"notes": ["Every transition is moved up by 1.21 eV, which makes the least direct gap 6.63 eV, as in HSE06. The band gap in HSE06 is 6.45 eV, and without phonons nothing is absorbed between the two.", "The transition across r²SCAN's least direct gap, at Γ, is weak: its Kane energy 2|p|²/m is 0.07 eV, as a mean over polarisations. The first transition at that point whose mean Kane energy is 1 eV or more lies 0.81 eV higher.", "Direct absorption that is under 1 per μm, but can still matter in a thick piece, begins at the least direct gap of 6.63 eV.", "Some polarisation reaches 1 per μm at 7.03 eV, and at 7.19 eV all of them do, a spread of 0.17 eV. The first polarisation lies nearly perpendicular to the bc plane and the last along c, 81° apart.", "Up to 14 eV, the mean ε₂, smoothed by 0.1 eV, has a peak of 3.0 at 11.5 eV."]}, "run_times": {"this_property": ["HSE06 single point with band energies (50 atoms, 10 k-points, bands at 6 k-points): 38 s on 32 vCPUs (AMD EPYC).", "r²SCAN single point with independent-particle optics (50 atoms, 24 k-points, 12-point k-mesh for the optics, 323 bands, k·p interpolation between the k-points): 44 s on 16 vCPUs (AMD EPYC).", "r²SCAN single point with independent-particle optics (50 atoms, 24 k-points, 1 k-point for the optics, 95 empty bands): 32 s on 16 vCPUs (AMD EPYC).", "Together these used 41 vCPU-minutes."]}}